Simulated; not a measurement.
{"formula": "Hf2FePdSb2", "space_group": "I-42d", "property": "refractive index and optical absorption", "method": {"name": "r²SCAN by independent particles, moved to HSE06's gap, without excitons, local fields, phonons or spin–orbit coupling", "program": "dft", "known_error": "In our tests on 54 crystals with direct gaps over 1.2 eV, it missed the refractive index measured below the gap by 3% on average, while Abbe numbers were about a quarter too high, and absorption near the edge was often only half the measured."}, "notes": ["If p, d or f levels of Sb form a band edge, spin–orbit coupling mixes them, which can brighten a weak or forbidden transition, though not one that parity forbids.", "The onsets share the error of HSE06's gap. In our tests on eight compounds of Cr, Fe, Co or Ni without moments, HSE06's gap was always wider than the measured one, by 0.5 to 2.3 eV, about as much as it lay above plain r²SCAN's."], "caution": "Some of these results are doubtful; see the notes after them.", "structure": {"cell": {"a": 6.207, "c": 12.28}, "sites": [["Hf", "8d", 0.2379, 0.25, 0.125], ["Fe", "4a", 0, 0, 0], ["Pd", "4b", 0, 0, 0.5], ["Sb", "8d", 0.7655, 0.25, 0.125]], "relaxed_in": "r²SCAN", "starting_structure": "a calculated one from the Open Quantum Materials Database"}, "values": {"refractive_index_at_long_wavelengths": 4.05, "electronic_permittivity": 16.4, "refractive_index_at_589_nm": 5.78, "refractive_index_at_589_nm_by_polarisation": {"across c": 5.72, "along c": 5.89}, "birefringence_at_long_wavelengths": 0.005, "birefringence_at_589_nm": 0.167, "abbe_number": null, "onset_of_direct_absorption_at_1_per_μm_eV": 1.88, "onset_above_band_gap_eV": 0.68, "onset_of_direct_absorption_at_10_per_μm_eV": 2.05, "direct_absorption_at_589_nm_per_μm": 15, "efficiency_of_an_ideal_solar_cell_0.5_μm_thick_by_direct_absorption_percent": 15.0}, "ground_state": {"method": "r²SCAN", "program": "dft", "energy_above_hull_meV_per_atom": 0, "magnetic_order": "none"}, "notes_on_the_results": {"notes": ["Every transition is moved up by 0.30 eV, which makes the least direct gap 1.45 eV, as in HSE06. The band gap in HSE06 is 1.20 eV, and without phonons nothing is absorbed between the two.", "The transition across r²SCAN's least direct gap, at Γ, is forbidden or nearly so: its Kane energy 2|p|²/m is under 0.01 eV. The first transition at that point whose mean Kane energy is 1 eV or more lies 0.98 eV higher.", "Direct absorption that is under 1 per μm, but can still matter in a thick piece, begins at the least direct gap of 1.45 eV.", "The polarisations' onsets lie close together: their spread, from where one reaches 1 per μm to where all do, is 0.04 eV.", "Up to 8 eV, the mean ε₂, smoothed, has a peak of 28 at 2.6 eV.", "Light of 589 nm lies above the direct gap, so the index there is the real part of a complex one, which we haven't tested and which can change fast with the wavelength. The mean index rises by 0.0994 from 656 to 486 nm, for an Abbe number of 48.1, which doesn't count, since the crystal absorbs at or near those wavelengths.", "Sunlight (AM1.5G) offers 40.1 mA/cm² above the band gap of 1.20 eV, of which a film 500 nm thick on a mirror, with no reflection at its front, absorbs 18.4 by direct transitions. With only the radiative loss of a perfect absorber with that gap, a film's efficiency would be 15.0%.", "The remaining notes are on the crystal's structure and ground state.", "Without spin–orbit coupling, a narrow gap in r²SCAN of a compound of Sb, Te, Hg or Tl can be too wide as well as too narrow."]}, "run_times": {"this_property": ["HSE06 single point with band energies (12 atoms, 75 k-points, bands at 6 k-points): 89 s on 16 vCPUs (AMD EPYC).", "r²SCAN single point with independent-particle optics, 2 runs (12 atoms, 75 k-points): 36 s (1 k-point for the optics, 58 empty bands) and 7.0 min (87 empty bands) on 4 vCPUs (AMD EPYC).", "Together these used 54 vCPU-minutes."]}}